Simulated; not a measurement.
{"formula": "LaIr2GaGe", "space_group": "P4/nmm", "property": "electric field gradients and quadrupole couplings", "method": {"name": "r²SCAN", "program": "dft", "known_error": "These runs use's own PAW data, which differ from the ground state's."}, "notes": ["The gradients are for atoms at rest. Vzz is the tensor's principal value of largest size. A coupling is the size of eQVzz/h, for the isotope's tabulated quadrupole moment Q (Stone, IAEA, INDC(NDS)-0833, 2021). A site's number counts its element's sites in the structure's order.", "Spin–orbit coupling is left out, which can move the gradients at and beside Ir. In our tests it moved some heavy elements' by next to nothing, and Bi's in Bi₂Se₃ by over half."], "caution": "Some of these results are doubtful; see the notes after them.", "values": {"sites": {"La": {"Vzz_1e21_V_per_m2": 3.92, "asymmetry": 0.0, "isotope": "139La", "quadrupole_coupling_size_MHz": 19.5, "highest_NQR_line_MHz": 4.18}, "Ir1": {"Vzz_1e21_V_per_m2": 6.95, "asymmetry": 0.0, "Vzz_axis": "along c", "isotope": "191Ir", "quadrupole_coupling_size_MHz": 137, "highest_NQR_line_MHz": 68.5}, "Ir2": {"Vzz_1e21_V_per_m2": -15.3, "asymmetry": 0.0, "Vzz_axis": "along c (towards a neighbouring Ge)", "isotope": "191Ir", "quadrupole_coupling_size_MHz": 303, "highest_NQR_line_MHz": 151}, "Ga": {"Vzz_1e21_V_per_m2": -2.93, "asymmetry": 0.0, "isotope": "69Ga", "quadrupole_coupling_size_MHz": 12.1, "highest_NQR_line_MHz": 6.07}, "Ge": {"Vzz_1e21_V_per_m2": -4.33, "asymmetry": 0.0, "isotope": "73Ge", "quadrupole_coupling_size_MHz": 20.5, "highest_NQR_line_MHz": 3.42}}}, "structure": {"origin_choice": 2, "cell": {"a": 4.222, "c": 10.515}, "sites": [["La", "2c", 0.25, 0.25, 0.2517], ["Ir", "2a", 0.75, 0.25, 0], ["Ir", "2c", 0.25, 0.25, 0.6363], ["Ga", "2b", 0.75, 0.25, 0.5], ["Ge", "2c", 0.25, 0.25, 0.8738]], "relaxed_in": "r²SCAN", "starting_structure": "a guess, made by putting other elements into another crystal's structure, and relaxing or resizing it with learned potentials"}, "ground_state": {"method": "r²SCAN", "program": "dft", "energy_above_hull_meV_per_atom": 0, "magnetic_order": "none"}, "notes_on_the_results": {"notes": ["By Löwdin's projections in the DFT code, Ir1's d orbitals hold 8.07 electrons, and dxy + dx²−y² − (dxz + dyz)/2 − dz² is −0.18, with z along the axis of Vzz; Ir2's d orbitals hold 8.16 electrons, and dxy + dx²−y² − (dxz + dyz)/2 − dz² is +0.05, with z along the axis of Vzz. These counts move charge from anions to cations, so they compare only between sites with like neighbours, and to about 0.03 electron. A positive imbalance makes Vzz more positive, but uneven p orbitals, which aren't counted, often outweigh it.", "The gradient at Ir1 and Ir2 is less sure than the known error says.", "At La, Ga and Ge, a coarser mesh of k-points may change the gradient by up to a quarter, or by 0.04 × 10²¹ V/m² where it is small."]}, "run_times": {"this_property": ["r²SCAN single point with electric field gradients (10 atoms, 2,250 k-points): 3.1 min on 4 vCPUs (Intel Xeon).", "r²SCAN single point with electric field gradients on a coarser k-mesh as a check (10 atoms, 968 k-points): 72 s on 4 vCPUs (Intel Xeon).", "r²SCAN single point (10 atoms, 486 k-points): 36 s on 4 vCPUs (AMD EPYC).", "Together these used 20 vCPU-minutes."]}}